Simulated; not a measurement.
{"formula": "Cd(H2PO4)2·2H2O", "space_group": "P2_1/c", "property": "refractive index and optical absorption", "method": {"name": "r²SCAN+rVV10 by independent particles, moved to HSE06's gap, without excitons, local fields, phonons or spin–orbit coupling", "program": "dft", "known_error": "In our tests on 54 crystals with direct gaps over 1.2 eV, it missed the refractive index measured below the gap by 3% on average, while Abbe numbers were about a quarter too high, and absorption near the edge was often only half the measured."}, "notes": ["Local fields would lower the index and the absorption most for light polarised perpendicular to its layers. In our tests on four layered semiconductors, that index less the one within the layers was 0.2 to 0.6 too high, so a large birefringence may be half the real one, and a small one many times too small or of the wrong sign.", "The onsets share the error of HSE06's gap. In our tests on 19 crystals other than halides to which it gave over 6 eV, HSE06 missed the measured gap, mostly an edge of absorption, by 0.65 eV on average, and was usually too narrow.", "The remaining notes are on the crystal's structure and ground state.", "The gap in r²SCAN+rVV10 is typically 20 to 30% too narrow, by our tests."], "structure": {"cell": {"a": 5.278, "b": 10.446, "c": 8.82, "beta": 125.3}, "sites": [["Cd", "2a", 0, 0, 0], ["H", "4e", 0.1315, 0.2272, 0.5193], ["H", "4e", 0.3702, 0.5792, 0.31], ["H", "4e", 0.3799, 0.0449, 0.7125], ["H", "4e", 0.4272, 0.6058, 0.0808], ["P", "4e", 0.0847, 0.7175, 0.8304], ["O", "4e", 0.043, 0.1765, 0.866], ["O", "4e", 0.1491, 0.6403, 0.3646], ["O", "4e", 0.1587, 0.1784, 0.6278], ["O", "4e", 0.3852, 0.6363, 0.9609], ["O", "4e", 0.5141, 0.0378, 0.2351]], "relaxed_in": "r²SCAN+rVV10", "starting_structure": "a calculated one from the Materials Project"}, "values": {"refractive_index_at_long_wavelengths": 1.56, "electronic_permittivity": 2.43, "refractive_index_at_589_nm": 1.57, "refractive_index_at_589_nm_by_polarisation": {"perpendicular to the bc plane": 1.54, "along b": 1.58, "along c": 1.59}, "birefringence_at_long_wavelengths": 0.056, "birefringence_at_589_nm": 0.058, "abbe_number": 81, "onset_of_direct_absorption_at_1_per_μm_eV": 7.32, "onset_above_band_gap_eV": 0.91, "onset_of_direct_absorption_at_10_per_μm_eV": 8.04, "direct_absorption_at_589_nm_per_μm": 0, "efficiency_of_an_ideal_solar_cell_0.5_μm_thick_by_direct_absorption_percent": 0.0}, "ground_state": {"method": "r²SCAN+rVV10", "program": "dft", "energy_above_hull_meV_per_atom": 0, "magnetic_order": "none"}, "notes_on_the_results": {"notes": ["Every transition is moved up by 1.29 eV, which makes the least direct gap 6.42 eV, as in HSE06. That is also its band gap.", "The transition across r²SCAN+rVV10's least direct gap, at Γ, is forbidden or nearly so: its Kane energy 2|p|²/m is under 0.01 eV. The first transition at that point whose mean Kane energy is 1 eV or more lies 1.46 eV higher.", "Direct absorption that is under 1 per μm, but can still matter in a thick piece, begins at the least direct gap of 6.42 eV.", "Some polarisation reaches 1 per μm at 7.24 eV, and at 7.36 eV all of them do, a spread of 0.12 eV. The first polarisation lies at 23° from c and the last nearly perpendicular to the bc plane, 58° apart.", "Up to 13 eV, the mean ε₂, smoothed, has a peak of 2.7 at 12.3 eV."]}, "run_times": {"this_property": ["HSE06 single point with band energies (42 atoms, 12 k-points, bands at 4 k-points): 32 s on 16 vCPUs (AMD EPYC).", "r²SCAN+rVV10 single point with independent-particle optics, 2 runs (42 atoms, 48 k-points): 16 s (1 k-point for the optics, 68 empty bands) and 3.1 min (99 empty bands) on 16 vCPUs (AMD EPYC).", "Together these used 63 vCPU-minutes."]}}